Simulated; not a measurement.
{"formula": "BiFe2Si2O9", "space_group": "P1", "property": "band gap", "method": {"name": "HSE06, without phonons or spin–orbit coupling, but for the values that name the coupling", "program": "dft", "known_error": "In our tests on 44 magnetic insulators of 3d metals, HSE06 missed the measured gap, mostly an edge of absorption, by 0.7 eV on average, and was usually too wide."}, "notes": ["The least direct gap is taken within one spin.", "That is with the moments along c, and is only an estimate, since a magnet's band edges may be other states in the two methods.", "Coordinates of k are in the reciprocal axes of the conventional cell.", "The remaining notes are on the crystal's structure and ground state.", "r²SCAN+U+rVV10 can choose the wrong magnetic order, or give one to a crystal that really has none."], "caution": "The crystal's structure or ground state is in some doubt; see the notes after the results.", "structure": {"cell": {"a": 5.147, "b": 5.186, "c": 7.639, "alpha": 95.53, "beta": 96.46, "gamma": 119.22}, "sites": [["Bi", "1a", 0, 0, 0], ["Fe", "1a", 0.4322, 0.7516, 0.2823], ["Fe", "1a", 0.7521, 0.4262, 0.2756], ["Si", "1a", 0.2155, 0.5515, 0.6498], ["Si", "1a", 0.5533, 0.2075, 0.6474], ["O", "1a", 0.0682, 0.7021, 0.148], ["O", "1a", 0.1315, 0.5085, 0.4372], ["O", "1a", 0.3927, 0.4009, 0.1324], ["O", "1a", 0.4022, 0.9069, 0.738], ["O", "1a", 0.4178, 0.4111, 0.7224], ["O", "1a", 0.4992, 0.1327, 0.4342], ["O", "1a", 0.6943, 0.0454, 0.1435], ["O", "1a", 0.7244, 0.7502, 0.4186], ["O", "1a", 0.9122, 0.3941, 0.7378]], "relaxed_in": "r²SCAN+U+rVV10 (U = 2.5 eV on Fe)", "starting_structure": "a calculated one from the Alexandria database"}, "values": {"band_gap_eV": 2.13, "gap_type": "between opposite spins", "valence_top_at": "zone-boundary point k = (0.5, −0.5, 0)", "conduction_bottom_at": "zone-boundary point k = (0.5, 0, 0)", "least_direct_gap_eV": 2.28, "least_direct_gap_at": "zone-boundary point k = (0.5, 0, −0.5)", "band_gap_with_spin_orbit_eV": 2.12, "sizes_of_the_largest_moments_within_atomic_spheres_μB": {"Fe": 4.02}}, "ground_state": {"method": "r²SCAN+U+rVV10", "program": "dft", "energy_above_hull_meV_per_atom": 82, "band_gap_eV": 1.01, "band_gap_with_spin_orbit_eV": 1.0, "magnetic_order": "ferrimagnetic", "kind_of_order_is_decided_in_this_method": false}, "notes_on_the_results": {"notes": ["The valence top is in the majority spin, and the conduction bottom in the other.", "The gap with spin–orbit coupling is HSE06's, less the 0.01 eV that the coupling takes from the gap in r²SCAN+U+rVV10 on this structure.", "The remaining notes are on the crystal's structure and ground state.", "The crystal's relaxation began in space group Cm with 14 atoms in the primitive cell, and didn't keep that symmetry.", "The magnetic order is undecided, since the lowest states are too close to rank with confidence.", "The gap depends on the order: in r²SCAN+U+rVV10 and on the same k-points, another state, with opposed spins and no net moment, has a gap that is 0.15 eV wider.", "Against the structure on which the magnetic orders were first compared, the lowest one's relaxation shifts atoms by up to 0.12 Å."]}, "run_times": {"this_property": ["HSE06 single point with band energies (14 atoms, 48 k-points, bands at 5 k-points, spin-polarised): 40 s on 16 vCPUs (AMD EPYC)."]}}